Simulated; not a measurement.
{"formula": "Ba3Mg7Zn2", "space_group": "R-3m", "property": "plasma frequency and Fermi velocity", "method": {"name": "r²SCAN", "program": "The DFT code and BoltzTraP2 26.3.1", "known_error": "In our tests on 28 metals, its plasma frequencies missed the measured ones by 13% in the median and were mostly too high, most of all in the magnets Fe and FeSn, at 1.7 and 2.6 times the measured."}, "notes": ["BoltzTraP2 interpolated the bands from 1175 irreducible k-points. The sums over the Fermi surface are at 300 K, without spin–orbit coupling. The plasma frequency is Drude's, unscreened. All electrons are taken to have one mean free path λ, which isn't calculated. Correlations that make electrons heavier are left out."], "values": {"plasma_frequency_eV": 2.99, "rms_fermi_velocity_1e5_m_per_s": 3.88, "resistivity_times_mean_free_path_1e-16_ohm_m2": 23.1, "lowest_plasma_frequency_eV": 2.87, "highest_plasma_frequency_eV": 3.05, "resistivity_times_mean_free_path_along_best_axis_1e-16_ohm_m2": 21.7, "resistivity_times_mean_free_path_along_worst_axis_1e-16_ohm_m2": 26.6}, "structure": {"cell": {"a": 6.612, "c": 28.167}, "sites": [["Ba", "3a", 0, 0, 0], ["Ba", "6c", 0, 0, 0.1481], ["Mg", "3b", 0, 0, 0.5], ["Mg", "18h", 0.1626, 0.8374, 0.4056], ["Zn", "6c", 0, 0, 0.3315]], "relaxed_in": "r²SCAN", "starting_structure": "a calculated one from the Alexandria database"}, "ground_state": {"method": "r²SCAN", "program": "dft", "energy_above_hull_meV_per_atom": 25, "magnetic_order": "none"}, "notes_on_the_results": {"notes": ["The plasma frequency is 3.05 eV in the ab plane and 2.87 along c, with a root mean square of 2.99. On their own k-mesh, these sums have 0.68 states per eV and atom at the Fermi level.", "The resistivity times λ is 21.7 × 10⁻¹⁶ Ω m² in the ab plane and 26.6 along c, with a harmonic mean of 23.1."]}, "run_times": {"this_property": ["r²SCAN single point with band energies, 9 runs (12 atoms, 196 k-points): from 8 s (bands at 28 k-points) to 44 s (bands at 1,175 k-points) on 16 vCPUs (AMD EPYC), summing to 3.1 min.", "BoltzTraP2, band interpolation and Boltzmann transport, 5 runs (12 atoms, 8 bands): from 3 s (28 irreducible k-points) to 13 s (1,175 irreducible k-points) on 4 vCPUs (AMD EPYC), summing to 31 s.", "Together these used 51 vCPU-minutes."]}}